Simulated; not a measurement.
{"formula": "KNO2", "space_group": "Cm", "property": "dielectric response", "method": {"name": "r²SCAN perturbation theory, at 0 K", "program": "dft", "known_error": "In our tests against measurements, in r²SCAN, electronic permittivities of main-group and closed-shell compounds were typically 4% too high (65 crystals), and static ones under 20 were 4% off (85, mostly measured at room temperature)."}, "notes": ["The indices and the reflectance, at normal incidence, hold well below the gap and above the vibrations, and the polarisability is by Clausius and Mossotti's relation. A single permittivity is a mean over directions, and the single index and the reflectance follow from the mean electronic permittivity. The principal indices are listed lowest first, and the birefringence is their spread.", "Tensors have x along a and y in the plane of a and b, and a Born tensor is that of the atom at its site's listed position, with a row for each direction of the field.", "The listed frequencies are harmonic, at Γ and transverse, with each degenerate set given once. Stability away from Γ wasn't calculated.", "The static permittivity is for a cell that keeps its shape, so it leaves out any part from a piezoelectric strain.", "The remaining notes are on the crystal's structure and ground state.", "The gap in r²SCAN is typically 20 to 30% too narrow, by our tests."], "structure": {"cell": {"a": 6.912, "b": 5.713, "c": 4.098, "beta": 116.6}, "sites": [["K", "2a", 0, 0, 0], ["N", "2a", 0.479, 0, 0.4173], ["O", "4b", 0.0757, 0.3143, 0.566]], "relaxed_in": "r²SCAN", "starting_structure": "a calculated one from the Materials Project"}, "values": {"static_permittivity": 4.3, "electronic_permittivity": 2.05, "ionic_permittivity": 2.25, "refractive_index": 1.43, "principal_refractive_indices": [1.331, 1.406, 1.55], "birefringence": 0.219, "reflectance_below_the_gap": 0.032, "electronic_polarisability_Å3_per_formula_unit": 4.48, "static_permittivity_tensor": [[3.73, 0, -0.04], [0, 5.63, 0], [-0.04, 0, 3.55]], "electronic_permittivity_tensor": [[1.84, 0, 0.1], [0, 2.4, 0], [0.1, 0, 1.91]], "born_charges_e": [{"site": "K", "mean": 1.15, "tensor": [[1.1, 0, 0.01], [0, 1.21, 0], [-0.01, 0, 1.15]]}, {"site": "N", "mean": 0.9, "tensor": [[-0.07, 0, 0.18], [0, 2.72, 0], [0.16, 0, 0.05]]}, {"site": "O", "mean": -1.03, "tensor": [[-0.51, 0, -0.09], [0.49, -1.97, 0.74], [-0.07, 0.01, -0.6]]}], "infrared_active_frequencies_cm-1": [87, 125, 135, 157, 170, 176, 824, 1243, 1355], "permittivity_that_each_adds": [0.41, 0.36, 0.01, 0.45, 0.5, 0.36, 0.0, 0.16, 0.0], "other_optical_frequencies_cm-1": [], "highest_polar_longitudinal_frequency_cm-1": 1361}, "measured": ["Measured on KNO2 (R-3m): refractive index 1.466 (at 589 nm, in the basal plane).", "Measured on KNO2 (R-3m): refractive index 1.4 (at 589 nm, along c).", "Measured on KNO2 (phase not stated): static permittivity 25 (305 K)."], "ground_state": {"method": "r²SCAN", "program": "dft", "energy_above_hull_meV_per_atom": 16, "magnetic_order": "none"}, "notes_on_the_results": {"notes": ["Of the 2.25 that the ions add to the mean permittivity, 0.50 comes from the vibration at 170 cm⁻¹ (kinetic energy 58% O and 39% K), 0.45 from that at 157 cm⁻¹ (43% K, 42% O and 16% N) and 0.41 from that at 87 cm⁻¹ (68% O, 18% N and 14% K). The polar vibrations' mean frequency, weighted by what each adds and taken over inverse squares, is 134 cm⁻¹.", "The lowest optical vibration's kinetic energy is 68% O, 18% N and 14% K, and the highest one's 52% N and 48% O."]}, "run_times": {"this_property": ["r²SCAN DFPT Γ-point phonons, permittivity and Born charges with their ground state (4 atoms, 120 k-points, further k-points of its own for the field's response): 15 s on 4 vCPUs (AMD EPYC)."]}}